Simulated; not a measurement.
{"formula": "HgIn2Se4", "space_group": "I-4", "property": "relaxed structure and ground state", "method": {"name": "vdW-DF3-opt2", "program": "VASP 6.6.1", "in_general": "The crystal is relaxed with density functional theory in VASP, a plane-wave PAW code, using vdW-DF3-opt2, a nonlocal van der Waals functional, with spin. DFT starts from a learned potential's guess (PET-MAD or PET-OMat) where that lies near the starting structure, and from the starting structure too where the guess goes far. A few collinear magnetic orders are tried wherever a moment survives, and the relaxation keeps the starting symmetry unless such an order lowers it. All this is at 0 K, for perfectly ordered crystals, without zero-point energy, spin–orbit coupling or a Hubbard U. VASP gives the energies, forces and stresses, and our own optimiser moves the atoms and the cell, with the stress corrected for the finite cutoff."}, "structure": {"cell": {"a": 5.881, "c": 11.63}, "sites": [["Hg", "2a", 0, 0, 0], ["In", "2b", 0, 0, 0.5], ["In", "2c", 0, 0.5, 0.25], ["Se", "8g", 0.2171, 0.2725, 0.641]], "relaxed_in": "vdW-DF3-opt2", "starting_structure": "a measured one from the Crystallography Open Database", "before_relaxation": {"space_group": "I-4", "cell": {"a": 5.764, "c": 11.8}, "sites": [["Hg", "2a", 0, 0, 0], ["In", "2b", 0, 0, 0.5], ["In", "2c", 0, 0.5, 0.25], ["Se", "8g", 0.23, 0.27, 0.637]]}}, "values": {"volume_Å3_per_atom": 28.73, "density_g_per_cm3": 6.16, "formation_energy_eV_per_atom": -0.417, "band_gap_eV": 0.41, "least_direct_gap_eV": 0.41, "magnetic_order": "none"}, "measured": ["Measured at an unlisted temperature: a = 5.764 Å and c = 11.800 Å (Hahn et al., Zeitschrift für anorganische und allgemeine Chemie 279, 241, 1955; COD 1537377). The relaxed volume is 2.6% larger. In the measured cell, the relaxed fractional coordinates put every atom within 0.09 Å of its measured place."], "notes_on_the_results": {"notes": ["Relaxed HgIn₂Se₄: space group I-4, 7 atoms in the primitive cell, 28.73 Å³ per atom, 6.16 g/cm³", "Neighbours: Hg has 4 Se at 2.69 Å [HgSe₄ tetrahedron, angles 105 to 112°]. In1 has 4 Se at 2.62 Å [InSe₄ tetrahedron, angles 103 to 113°]. In2 has 4 Se at 2.64 Å [InSe₄ tetrahedron, angles 103 to 122°]. Se has 2 In at 2.62 and 2.64 Å and 1 Hg at 2.69 Å.", "Formation energy: −0.417 eV per atom, from bcc Hg (space group Im-3m; vdW-DF3-opt2 puts this form 17 meV per atom lower than α-Hg), tetragonal In (space group I4/mmm) and trigonal Se (space group P3_121).", "Magnetism: no moments survive from a start with parallel spins.", "Band gap (vdW-DF3-opt2): 0.41 eV, direct, at Γ."]}, "run_times": {"this_calculation": ["VASP, vdW-DF3-opt2 single point, 3 runs (7 atoms): from 44 s (3×3×3 k-mesh, spin-polarised, light settings) to 70 s (5×5×5 k-mesh) on 16 vCPUs, summing to 2.9 min.", "The learned potential PET-OMat, finite-difference Hessian to precondition DFT's relaxation (7 atoms): 10 s on 4 vCPUs (AMD EPYC).", "VASP, vdW-DF3-opt2 relaxation (7 atoms, 4×4×4 k-mesh, 4 steps): 2.5 min on 16 vCPUs (Intel Xeon).", "VASP, vdW-DF3-opt2 single point with band energies (7 atoms, 5×5×5 k-mesh, bands at 100 k-points): 1.7 min on 16 vCPUs (AMD EPYC).", "Together these used 1.9 vCPU-hours."]}}